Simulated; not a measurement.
{"material": "amorphous SiO₂/largely crystalline HfO₂ with an oxide layer of 50% Gd and 50% La, at 10.9×10¹⁴ cations/cm²", "family": "thinner and thicker dipole layers between amorphous silica and largely crystalline hafnia", "design": {"dopant": "Gd", "codopant": "La", "share": 50, "cations": 12}, "added_cations_1e14_per_cm2": {"Gd": 5.44, "La": 5.44}, "method": "Learned potentials made this structure. NEP89 quenched the two films, and PET-MAD relaxed them, and then, with every mass set to 25 u, melted the middle of the stack at 5000 K, held it at 3200 K for 4.5 ps, cooled it to 1400 K in 9 ps and then to 100 K, and relaxed it. r²SCAN in VASP at 420 eV (PAW, Γ point, dipole correction) then relaxed it for up to 12 steps, towards 0.12 eV/Å. Atoms tagged 0 stayed where the potentials put them, and those tagged 2 moved as one body. A threshold shift is the vacuum step of a blank, which is the same stack with a layer of HfO₂, less this stack's. The learned potential is poor for open 4f shells, so it melted Y in place of Gd, and only the DFT relaxation tells the two apart. There Gd is trivalent, with its 4f electrons held in the core, so their levels are left out of the gap. Our DFT code has no PAW file of Eu, Gd or Yb with 4f in the core, so VASP calculated these cells. The undoped ones are our DFT code's. The blank's layer has as many cations as this one. What HSE06 adds to the blank is taken from a blank with eight. No cell was tested for whether bonds still join the silica to the hafnia.", "check_against_measurements": "At this dose the method failed its check. With La, Al and Y, mean shifts from the blank were 0.37 V off, where predicting no shift gives 0.29, though the three came out in the measured order. From the stack with no layer, which wasn't the check's zero, they were 0.20 V off. The measured values were interpolated or scaled from other doses, and the other elements and quantities are unchecked at this one. Measured with Gd alone, in other stacks: about −0.35 V from a cap of unknown dose, though +0.11 V without the gate's silicon overlayer (Caraveo-Frescas et al., Applied Physics Letters, 2012). Measured with La alone, in other stacks: −55 mV for each 10¹⁴/cm² (Suarez-Segovia et al., IEEE Electron Device Letters), and −0.35 V from a cap of unknown dose (Sato et al., VLSI Symposium 2008).", "limits": "There is no silicon channel, gate metal or fixed charge, and the layer was put at the interface by hand. The potentials have no explicit long-range electrostatics. PET-MAD's energies favour large dipoles more than r²SCAN's do, so it probably exaggerates differences between layers. The slab's free faces can set its gap. The melt's height is fixed by an assumed volume for each oxide, which the added thickness mostly repeats.", "note": "This is one small glass. Its step scatters from glass to glass by 0.6 to 1.2 V, depending on the layer, so only the mean of many is a prediction. A state's shares are of its weight inside VASP's PAW spheres, and another division would give other shares.", "zero_of_the_shifts": "The blank only adds HfO₂ to HfO₂, which should shift nothing, yet its vacuum step lies 0.41 ± 0.05 V from that of the stack with no layer, for an unknown cause. So the zero of these shifts is unsure by about that much, and those from the blank were mostly more negative than the measured ones.", "threshold_shift_of_all_cells_V": {"mean": -0.717, "standard_error": 0.077, "cells": 127, "mean_from_the_stack_with_no_layer": -0.307}, "r2SCAN": {"vacuum_step_hafnia_less_silica_eV": -0.975, "slab_gap_eV": 4.358, "highest_filled_state_shares": {"Si": 0.0, "O": 0.88, "Hf": 0.01, "La": 0.08, "Gd": 0.02}, "lowest_empty_state_shares": {"Si": 0.01, "O": 0.15, "Hf": 0.34, "La": 0.36, "Gd": 0.14}, "threshold_shift_V": -0.955, "largest_force_left_eV_per_angstrom": 0.413, "dopants": {"Gd": {"effective_coordination_number": 4.82, "oxygen_bond_angstrom": 2.26, "share_of_its_oxygens_on_Si": 0.64, "share_of_its_oxygens_on_Hf": 0.36}, "La": {"effective_coordination_number": 4.93, "oxygen_bond_angstrom": 2.366, "share_of_its_oxygens_on_Si": 0.32, "share_of_its_oxygens_on_Hf": 0.64}}, "Si_O_Si_bridges": 37, "oxygens_on_one_Si": 22, "O_O_bonds": 0}, "structure_from_the_learned_potentials": {"cell_angstrom": [10.5, 10.5, 31.0], "elements": "Si Si O O Si O O Si O Si Si Si O O O O Si Si O O O O Si O O O O O Si O Si O O O O O Si O Si O Si O O O O O O O O O Si O Si Si Si Si O Si O O O O O Si Si O O O O O O Si O Hf O Hf O O O O O O O O O Hf O Hf Hf O O O O O O Hf Hf O Hf Hf O O O O O O Hf Hf O Hf Hf Hf O O Hf O Hf O O Hf O Hf O O Hf Hf O Hf O O O O O O Hf O O O O Hf O Hf O O O La O O O La O O La O La O La O Gd O O Gd O Gd O Gd O O O O Gd La Gd O", "tags": "011000010001101000101101010110100101011010111000000101110001111011010101222121111121211212211212111121122221112122212222222212112221112211221111111111111111111111111111111111", "positions_angstrom": [[4.136, 7.156, 6.44], [6.019, 0.284, 13.829], [8.422, 0.363, 11.929], [8.192, 3.64, 8.758], [0.783, 10.255, 6.092], [3.46, 0.611, 9.124], [5.888, 6.121, 8.658], [2.791, 6.548, 10.909], [10.328, 5.417, 8.036], [1.398, 2.364, 6.585], [1.23, 7.497, 6.011], [4.947, 7.117, 16.369], [6.828, 1.699, 13.516], [1.045, 3.868, 6.161], [3.139, 2.572, 10.671], [9.166, 0.664, 8.957], [3.33, 0.616, 7.516], [4.938, 7.411, 9.055], [3.431, 5.019, 11.001], [4.761, 0.127, 6.977], [3.612, 3.41, 14.324], [7.841, 2.984, 11.514], [5.347, 4.935, 7.636], [3.164, 0.064, 11.752], [4.253, 4.158, 8.545], [6.9, 5.399, 19.153], [7.31, 9.97, 7.192], [1.517, 6.502, 9.886], [8.741, 7.154, 11.066], [4.71, 5.647, 6.32], [7.164, 2.958, 10.012], [0.608, 2.029, 7.966], [0.932, 1.259, 5.456], [1.149, 0.711, 10.244], [3.703, 7.352, 7.998], [5.728, 3.758, 10.541], [5.804, 9.42, 7.261], [6.656, 1.49, 9.641], [9.54, 5.612, 12.774], [8.168, 1.87, 6.811], [10.499, 1.573, 9.418], [9.794, 10.191, 6.688], [0.437, 4.832, 12.815], [5.675, 9.855, 12.589], [2.479, 7.171, 12.341], [0.265, 6.257, 5.567], [1.03, 7.616, 7.64], [5.348, 8.243, 6.193], [2.071, 10.156, 7.11], [5.714, 8.797, 8.764], [7.937, 3.423, 7.184], [10.291, 2.733, 10.489], [8.584, 0.428, 7.435], [2.753, 0.922, 10.506], [4.133, 3.823, 10.143], [0.62, 7.934, 16.212], [6.418, 3.913, 7.008], [10.377, 4.962, 6.474], [2.784, 7.264, 5.583], [4.166, 7.412, 10.456], [1.45, 9.333, 15.77], [7.439, 8.019, 10.947], [1.913, 1.376, 13.949], [0.256, 6.779, 8.805], [3.284, 1.867, 14.692], [9.467, 7.31, 12.628], [2.973, 2.084, 6.887], [9.61, 7.463, 9.698], [0.846, 8.879, 5.24], [8.697, 5.52, 11.328], [8.918, 4.305, 6.229], [8.219, 1.796, 12.571], [3.492, 0.469, 25.696], [10.112, 7.466, 24.232], [5.978, 2.217, 23.932], [8.883, 5.735, 21.612], [5.976, 5.716, 23.939], [4.508, 7.522, 22.084], [9.685, 2.135, 19.888], [7.48, 4.246, 21.484], [2.09, 4.133, 21.657], [1.948, 0.534, 21.749], [0.727, 9.215, 23.94], [4.458, 7.563, 17.86], [0.724, 5.717, 23.945], [0.566, 7.704, 19.881], [0.929, 7.776, 17.87], [2.199, 2.217, 25.324], [6.739, 4.95, 17.222], [8.74, 3.965, 25.701], [8.701, 2.222, 23.736], [8.921, 1.701, 16.248], [9.556, 0.503, 22.0], [3.454, 2.224, 23.74], [9.795, 9.252, 20.001], [10.112, 3.966, 24.229], [2.983, 2.371, 21.66], [6.628, 6.974, 16.505], [9.098, 3.564, 15.405], [8.643, 2.401, 21.58], [5.977, 9.216, 23.937], [2.117, 7.269, 21.142], [9.881, 3.943, 22.12], [3.452, 9.214, 23.743], [3.49, 3.966, 25.698], [8.698, 5.716, 23.744], [2.198, 5.715, 25.329], [3.132, 9.217, 21.59], [5.061, 0.612, 18.214], [8.595, 9.083, 21.613], [2.198, 9.215, 25.327], [0.628, 0.611, 20.069], [8.741, 0.469, 25.69], [8.739, 7.466, 25.702], [7.447, 9.215, 25.325], [10.017, 7.528, 22.067], [10.115, 0.467, 24.223], [6.299, 3.965, 25.75], [3.449, 5.716, 23.742], [7.449, 2.217, 25.32], [3.489, 7.466, 25.697], [4.865, 0.467, 24.226], [6.302, 0.468, 25.75], [1.049, 3.965, 25.756], [3.308, 5.673, 21.673], [7.447, 5.715, 25.327], [10.068, 5.895, 19.927], [5.871, 3.922, 20.296], [1.052, 0.467, 25.75], [1.049, 7.468, 25.76], [6.299, 7.467, 25.753], [0.993, 0.623, 18.049], [4.571, 0.398, 22.058], [1.85, 9.382, 19.873], [4.861, 3.966, 24.225], [8.701, 9.212, 23.742], [4.694, 3.948, 22.134], [6.893, 3.596, 15.581], [0.727, 2.218, 23.937], [4.862, 7.464, 24.226], [4.332, 9.328, 20.002], [5.552, 0.518, 20.252], [7.015, 9.695, 20.545], [4.408, 2.343, 20.21], [9.566, 8.089, 15.825], [3.073, 9.455, 17.775], [1.381, 6.689, 15.518], [6.272, 6.627, 13.701], [4.602, 0.856, 14.5], [5.952, 4.623, 13.555], [8.642, 5.148, 14.059], [0.541, 3.39, 15.778], [0.172, 3.943, 18.723], [4.632, 5.524, 16.073], [6.679, 1.45, 16.677], [9.447, 2.357, 13.497], [5.805, 7.447, 19.933], [6.842, 10.026, 15.008], [3.465, 2.6, 18.246], [7.577, 7.266, 21.438], [6.943, 2.003, 20.496], [0.857, 2.82, 12.327], [2.95, 1.636, 16.285], [6.84, 10.054, 10.71], [5.676, 3.384, 18.071], [0.598, 0.994, 16.001], [4.328, 8.239, 15.393], [2.233, 4.3, 17.796], [4.464, 5.436, 20.082], [8.738, 4.545, 17.154], [2.36, 4.846, 15.718], [3.168, 8.971, 13.458], [7.725, 7.894, 14.687], [1.878, 2.252, 19.831]]}, "structure_after_r2SCAN": {"cell_angstrom": [10.5, 10.5, 31.0], "elements": "Si Si O O Si O O Si O Si Si Si O O O O Si Si O O O O Si O O O O O Si O Si O O O O O Si O Si O Si O O O O O O O O O Si O Si Si Si Si O Si O O O O O Si Si O O O O O O Si O Hf O Hf O O O O O O O O O Hf O Hf Hf O O O O O O Hf Hf O Hf Hf O O O O O O Hf Hf O Hf Hf Hf O O Hf O Hf O O Hf O Hf O O Hf Hf O Hf O O O O O O Hf O O O O Hf O Hf O O O La O O O La O O La O La O La O Gd O O Gd O Gd O Gd O O O O Gd La Gd O", "tags": "011000010001101000101101010110100101011010111000000101110001111011010101222121111121211212211212111121122221112122212222222212112221112211221111111111111111111111111111111111", "positions_angstrom": [[4.136, 7.156, 6.44], [6.012, 0.677, 13.855], [8.494, 0.6, 11.888], [8.192, 3.64, 8.758], [0.783, 10.255, 6.092], [3.46, 0.611, 9.124], [5.888, 6.121, 8.658], [2.77, 6.541, 10.941], [10.328, 5.417, 8.036], [1.398, 2.364, 6.585], [1.23, 7.497, 6.011], [4.747, 7.631, 15.994], [6.916, 2.024, 13.486], [1.045, 3.868, 6.161], [3.158, 2.556, 10.66], [9.166, 0.664, 8.957], [3.33, 0.616, 7.516], [4.938, 7.411, 9.055], [3.27, 4.962, 10.958], [4.761, 0.127, 6.977], [3.596, 3.812, 13.978], [7.871, 3.194, 11.44], [5.347, 4.935, 7.636], [3.308, 0.0, 11.66], [4.253, 4.158, 8.545], [7.0, 6.19, 18.91], [7.31, 9.97, 7.192], [1.452, 6.561, 9.953], [8.718, 7.368, 10.836], [4.71, 5.647, 6.32], [7.139, 3.08, 9.993], [0.608, 2.029, 7.966], [0.932, 1.259, 5.456], [1.15, 0.724, 10.26], [3.703, 7.352, 7.998], [5.691, 3.861, 10.57], [5.804, 9.42, 7.261], [6.592, 1.635, 9.602], [9.608, 6.021, 12.566], [8.168, 1.87, 6.811], [10.504, 1.574, 9.416], [9.794, 10.191, 6.688], [0.529, 5.297, 12.65], [6.1, 10.003, 12.773], [2.558, 7.1, 12.406], [0.265, 6.257, 5.567], [1.03, 7.616, 7.64], [5.348, 8.243, 6.193], [2.071, 10.156, 7.11], [5.714, 8.797, 8.764], [7.937, 3.423, 7.184], [10.296, 2.813, 10.384], [8.584, 0.428, 7.435], [2.76, 0.914, 10.509], [4.104, 3.825, 10.133], [0.395, 8.578, 15.816], [6.418, 3.913, 7.008], [10.377, 4.962, 6.474], [2.784, 7.264, 5.583], [4.154, 7.334, 10.448], [1.289, 9.923, 15.324], [7.392, 8.179, 10.723], [1.92, 1.76, 13.521], [0.256, 6.779, 8.805], [3.235, 2.275, 14.332], [9.538, 7.68, 12.29], [2.973, 2.084, 6.887], [9.58, 7.621, 9.473], [0.846, 8.879, 5.24], [8.747, 5.753, 11.154], [8.918, 4.305, 6.229], [8.302, 2.045, 12.519], [3.218, 1.327, 25.101], [9.838, 8.325, 23.638], [5.704, 3.076, 23.338], [8.504, 6.556, 20.983], [5.702, 6.575, 23.345], [4.274, 8.355, 21.499], [9.614, 2.954, 19.38], [7.222, 4.965, 21.176], [1.914, 4.956, 20.733], [1.721, 1.378, 21.177], [0.453, 10.073, 23.345], [4.184, 8.268, 17.382], [0.451, 6.576, 23.351], [0.309, 8.505, 19.428], [0.709, 8.427, 17.439], [1.925, 3.076, 24.73], [6.905, 5.654, 16.965], [8.467, 4.824, 25.106], [8.428, 3.081, 23.142], [8.951, 2.354, 16.044], [9.308, 1.326, 21.47], [3.18, 3.082, 23.146], [9.579, 10.099, 19.446], [9.838, 4.825, 23.635], [2.793, 3.148, 21.026], [6.432, 7.54, 16.258], [9.144, 4.181, 15.219], [8.492, 3.222, 21.026], [5.703, 10.074, 23.342], [1.887, 8.02, 20.622], [9.678, 4.824, 21.504], [3.179, 10.073, 23.149], [3.216, 4.825, 25.104], [8.425, 6.574, 23.149], [1.924, 6.574, 24.734], [2.913, 10.016, 21.037], [4.903, 1.435, 17.762], [8.369, 9.938, 21.046], [1.924, 10.074, 24.733], [0.434, 1.364, 19.46], [8.467, 1.328, 25.096], [8.465, 8.325, 25.108], [7.173, 10.074, 24.73], [9.749, 8.378, 21.483], [9.841, 1.326, 23.629], [6.026, 4.824, 25.155], [3.176, 6.574, 23.148], [7.175, 3.076, 24.726], [3.215, 8.324, 25.103], [4.591, 1.326, 23.631], [6.028, 1.327, 25.156], [0.776, 4.824, 25.162], [3.146, 6.5, 21.074], [7.173, 6.574, 24.733], [9.799, 6.757, 19.43], [5.726, 4.727, 19.872], [0.778, 1.326, 25.156], [0.775, 8.327, 25.165], [6.025, 8.326, 25.158], [0.766, 1.122, 17.53], [4.307, 1.279, 21.501], [1.644, 10.127, 19.416], [4.587, 4.825, 23.63], [8.427, 10.071, 23.147], [4.401, 4.782, 21.581], [6.953, 4.216, 15.388], [0.453, 3.077, 23.342], [4.588, 8.323, 23.632], [4.143, 10.16, 19.485], [5.353, 1.35, 19.749], [6.826, 10.528, 19.92], [4.28, 3.196, 19.67], [9.352, 8.738, 15.413], [2.881, 10.27, 17.348], [1.176, 7.424, 14.984], [6.328, 6.894, 13.465], [4.516, 1.278, 14.105], [5.938, 4.919, 13.29], [8.7, 5.597, 13.826], [0.582, 3.91, 15.218], [0.364, 4.819, 18.606], [4.385, 6.082, 15.67], [6.813, 2.075, 16.572], [9.55, 2.645, 13.37], [5.642, 8.294, 19.345], [6.659, 10.596, 15.224], [3.494, 3.495, 17.584], [7.302, 8.158, 20.958], [6.81, 2.79, 19.954], [0.959, 3.265, 12.108], [2.831, 2.062, 15.909], [6.842, 10.256, 10.716], [5.722, 4.227, 17.76], [0.442, 1.569, 15.461], [4.335, 8.706, 14.862], [2.096, 5.074, 17.157], [4.391, 6.278, 19.544], [8.856, 5.256, 16.878], [2.188, 5.522, 14.977], [2.63, 9.152, 13.41], [7.438, 8.526, 14.33], [1.857, 2.884, 19.118]]}, "run_times": ["melt and quench of 2 cells with the learned potential PET-MAD, 64 runs (174 atoms): 2,532 to 4,941 s each on 4 vCPUs (AMD EPYC, Intel Xeon).", "r²SCAN relaxation in VASP, 127 runs (174 atoms): 2,236 to 8,205 s each on 16 vCPUs (AMD EPYC, Intel Xeon).", "HSE06 single point in VASP, 4 runs (174 atoms): 1,864 to 2,504 s each on 16 vCPUs (AMD EPYC, Intel Xeon)."]}